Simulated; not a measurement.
{"formula": "BaSrPdAu", "space_group": "F-43m", "property": "Bader charges", "method": {"name": "r²SCAN, with Bader's analysis of the density", "program": "our DFT code", "known_error": "In our tests on over 100 crystals, our DFT code's and VASP's mean charges of an element differed by 0.01 e in the median, and by about 0.3 e at most, in perchlorates, where our DFT code's match a calculation with all the electrons."}, "notes": ["A Bader charge is not an oxidation state: in a salt it's usually smaller, and in an alloy it also counts how the atoms share the space.", "Our own script averages the atoms' charges, and gives any maximum of the density on a bond between two like atoms of a non-metal or metalloid to those atoms.", "Electrons between the atoms, as in an electride, count as an atom's unless the density has a maximum there.", "The values leave out spin–orbit coupling."], "structure": {"cell": {"a": 7.701}, "sites": [["Ba", "4a", 0, 0, 0], ["Sr", "4b", 0.5, 0.5, 0.5], ["Pd", "4c", 0.25, 0.25, 0.25], ["Au", "4d", 0.75, 0.75, 0.75]], "relaxed_in": "r²SCAN", "starting_structure": "a calculated one from the Alexandria database"}, "values": {"mean_charges_e": {"Ba": 1.18, "Sr": 1.34, "Pd": -1.3, "Au": -1.22}, "mean_basin_volumes_Å3": {"Ba": 26.1, "Sr": 20.1, "Pd": 33.4, "Au": 34.5}}, "ground_state": {"method": "r²SCAN", "program": "our DFT code", "energy_above_hull_meV_per_atom": 79, "magnetic_order": "none"}, "run_times": {"this_property": ["Our DFT code, r²SCAN single point with Bader charges (4 atoms, 12×12×12 k-mesh): 19 s on 4 vCPUs (Intel Xeon)."]}}